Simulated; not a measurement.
{"material": "amorphous In₇₂Zn₁₇Al₁₁ oxide", "nominal_atomic_percent": {"Al": 4.55, "In": 29.81, "O": 58.59, "Zn": 7.04}, "how_its_cells_were_made": "The learned potential PET-MAD-S 1.6 cooled 6 melts of about 99 atoms (starting temperature 3000 to 3300 K) at 67 to 220 K/ps, with its pressure corrected to DFT's, to 45% of their starting temperature, and then to 300 K in a few ps. VASP, in r²SCAN+rVV10 without spin, then relaxed each glass's atoms and volume at 0 K. Springs kept the hot anions from pairing. So fast a quench leaves more disorder than a real glass has, and the composition may really crystallise or unmix.", "cell": "Number 6 of 6. One cell's values scatter about the glass's.", "atoms_in_the_cell": {"Al": 5, "In": 29, "O": 58, "Zn": 7}, "structure": {"method": "A learned potential's quench, last relaxed in r²SCAN+rVV10 by our DFT code.", "cubic_cell_side_angstrom": 10.857, "positions_angstrom": {"Al": [[8.2, 5.01, 6.16], [8.42, 0.36, 3.15], [6.7, 4.27, 1.69], [7.45, 8.99, 1.26], [3.82, 4.77, 1.03]], "In": [[1.57, 5.74, 2.72], [8.62, 9.17, 5.71], [3.48, 9.01, 8.5], [3.21, 8.01, 0.84], [3.86, 5.66, 8.81], [0.02, 2.94, 5.07], [6.57, 2.68, 8.0], [7.51, 1.52, 0.25], [6.71, 10.18, 8.82], [6.26, 6.96, 10.78], [6.79, 2.91, 4.35], [0.16, 1.88, 1.95], [0.98, 6.78, 10.0], [10.68, 8.59, 2.48], [4.66, 5.64, 3.82], [5.93, 7.8, 6.46], [4.08, 2.21, 9.29], [8.82, 4.67, 10.02], [0.46, 4.28, 7.93], [3.54, 2.77, 5.66], [9.98, 9.61, 10.39], [9.32, 1.02, 8.06], [5.69, 0.28, 5.8], [5.51, 9.09, 3.27], [1.78, 0.21, 10.78], [2.84, 8.6, 5.21], [4.2, 2.14, 2.2], [1.59, 1.01, 7.61], [10.72, 6.23, 5.3]], "O": [[8.52, 0.08, 9.81], [0.65, 2.04, 10.84], [8.22, 2.8, 9.41], [8.37, 4.55, 1.25], [2.64, 5.32, 10.64], [10.15, 7.84, 6.32], [2.07, 9.51, 6.96], [3.57, 6.37, 2.07], [7.13, 3.65, 6.28], [4.09, 4.71, 5.62], [4.72, 1.77, 7.06], [3.64, 3.03, 0.34], [2.37, 1.13, 1.98], [0.02, 4.85, 9.98], [9.39, 5.25, 7.49], [6.48, 7.68, 1.96], [1.15, 7.27, 1.25], [10.36, 7.99, 9.11], [9.28, 4.51, 4.78], [3.96, 9.58, 1.88], [7.66, 6.23, 9.49], [5.08, 4.02, 8.75], [1.82, 5.99, 8.12], [4.88, 1.99, 4.23], [0.33, 10.26, 1.15], [7.45, 6.54, 5.9], [8.94, 1.36, 1.75], [7.7, 8.68, 7.61], [7.55, 1.08, 4.5], [4.08, 10.23, 4.59], [1.05, 4.55, 5.89], [10.56, 2.43, 7.19], [5.55, 5.11, 0.69], [10.38, 1.38, 3.87], [1.83, 1.63, 5.6], [4.69, 7.55, 4.59], [9.35, 9.76, 3.75], [3.07, 0.35, 9.16], [7.07, 10.39, 2.23], [6.28, 2.55, 1.71], [0.4, 3.93, 2.8], [6.5, 4.71, 3.39], [7.34, 0.79, 7.31], [1.33, 9.43, 3.89], [3.51, 4.09, 2.71], [9.1, 8.49, 1.05], [6.65, 9.36, 5.08], [1.94, 6.73, 4.68], [10.07, 10.54, 6.49], [0.28, 10.83, 8.92], [4.39, 7.4, 9.96], [2.17, 2.97, 8.47], [10.4, 6.59, 3.27], [5.92, 1.22, 9.74], [2.09, 8.78, 10.06], [5.15, 9.67, 7.47], [6.69, 9.03, 10.54], [4.04, 7.17, 7.25]], "Zn": [[2.68, 5.84, 6.28], [9.46, 4.92, 2.78], [0.17, 10.67, 4.8], [1.67, 3.57, 10.47], [2.75, 10.53, 3.11], [8.8, 7.14, 8.09], [0.24, 9.08, 7.56]]}}, "density": {"method": "The volume that VASP's r²SCAN+rVV10 gave after the learned potential's quench.", "known_error": "It was 4% from the measured density (root mean square) in 45 oxide glasses and dense films.", "g_per_cm3": 6.29}, "thermal_conductivity": {"method": "Calculated by the harmonic theory of Allen and Feldman, in r²SCAN+rVV10 without spin, by our plane-wave PAW DFT code. That relaxed the cell's atoms again at its volume, to 0.003 eV/Å, and found its force constants by perturbation theory, at 500 eV and Γ. They were interpolated to 4×4×4 wavevectors, with the long-ranged forces of the Born charges. A mode's diffusivity sums its couplings to the others by the heat flux, and we gave that sum's delta function a Gaussian's standard deviation of 1.1 meV, which is four spacings of the lower half of the modes. The modes have Bose–Einstein statistics, and the structure is frozen at every temperature. Anharmonicity, the long free paths of sound waves, any electrons' heat and a film's interfaces are left out.", "known_error": "It usually reads low, and it failed its check on films. For about 55 bulk oxide glasses at room temperature, it gave a median 0.8 of the measured value, and 0.65 to 1.1 for eight in ten. About a quarter of those were measured as diffusivities, which we multiplied by our own heat capacities. For 19 oxide and nitride films the median was 0.8 too, but that range was 0.5 to 1.6, and it predicted the changes between one laboratory's films no better than assuming none. In–Zn and In–Ga–Zn oxides read 0.45 to 0.75, and no oxide of Hf or Zr could be checked. Other temperatures are nearly unchecked, and the cold values can be much lower still, as Si₃N₄'s was at 100 K.", "at_300_k_w_per_m_k": 0.759, "along_x_y_and_z_at_300_k_w_per_m_k": [0.738, 0.769, 0.77], "by_temperature_w_per_m_k": {"100 K": 0.429, "150 K": 0.562, "200 K": 0.654, "250 K": 0.716, "300 K": 0.759, "400 K": 0.811, "500 K": 0.839, "600 K": 0.855}}, "dielectric_response": {"method": "Perturbation theory in r²SCAN+rVV10 by our DFT code, on a shifted 2×2×2 mesh, with the ions' part from the harmonic modes at Γ. One soft mode can dominate that part in a cell.", "known_error": "These weren't themselves checked against measurements. In 356 oxide cells both constants were a median 2% above those of a method in VASP, whose static constant erred by about 25% against measured oxides. That one was 1.6 to 1.8 times too high for five of nine films with much La or Zr, and only 0.4 to 0.6 of the four highest measured constants, those of Nb₂O₅, SrTa₂O₆, LaLuO₃ and a bismuth borate.", "electronic_dielectric_constant": 4.26, "static_dielectric_constant": 16.4, "mean_born_charges_e": {"Al": 2.7, "In": 3.24, "O": -2.11, "Zn": 2.12}}, "notes_on_the_results": {"remarks": ["3 of the 6 melts showed Bragg peaks at first, and ended amorphous only when cooled again, faster."]}, "run_times": ["r²SCAN+rVV10 relaxation, perturbation theory with a field and Allen–Feldman sums in our DFT code (99 atoms): 582 s on 16 vCPUs (AMD EPYC)."]}